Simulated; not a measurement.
{"formula": "Ti2CoGa3", "space_group": "P6_3/mmc", "property": "electric field gradients and quadrupole couplings", "method": {"name": "r²SCAN", "program": "dft", "known_error": "In our tests on 74 crystals, none a known magnet or with a U, 83 quadrupole couplings lay typically 10% from the measured ones, but small ones can be far off, and in four salts with nearly degenerate d orbitals Fe's Mössbauer splittings were mostly 1.6 to 3 times too large."}, "notes": ["The gradients are for atoms at rest. Vzz is the tensor's principal value of largest size. A coupling is the size of eQVzz/h, for the isotope's tabulated quadrupole moment Q (Stone, IAEA, INDC(NDS)-0833, 2021).", "The gradients are those of the magnetic state, whose order, uneven filling of the orbitals or slight distortion can give a site a gradient or an asymmetry that the structure's symmetry forbids. Where it makes a site's atoms differ, the largest is given. An NQR line leaves out the hyperfine field of that order, which would split it.", "The remaining notes are on the crystal's structure and ground state.", "r²SCAN puts the magnetic metals Cr, Fe and Co too low in energy beside many of their compounds, so one that has been made can seem unstable, most of all where that element is among its competing phases.", "r²SCAN can give a metal moments that are too large, or that the real one lacks, and can choose the wrong order."], "caution": "Some of these results are doubtful; see the notes after them.", "values": {"sites": {"Ti": {"Vzz_1e21_V_per_m2": 0.78, "asymmetry": 0.0, "isotope": "49Ti", "quadrupole_coupling_size_MHz": 4.67, "highest_NQR_line_MHz": 1.0}, "Co": {"Vzz_1e21_V_per_m2": 1.18, "asymmetry": 0.0, "isotope": "59Co", "quadrupole_coupling_size_MHz": 12.0, "highest_NQR_line_MHz": 2.57}, "Ga": {"Vzz_1e21_V_per_m2": -6.81, "asymmetry": 0.17, "Vzz_axis": "along c", "isotope": "69Ga", "quadrupole_coupling_size_MHz": 28.2, "highest_NQR_line_MHz": 14.2}}}, "structure": {"cell": {"a": 5.041, "c": 7.834}, "sites": [["Ti", "4f", "1/3", "2/3", 0.0626], ["Co", "2a", 0, 0, 0], ["Ga", "6h", 0.8314, 0.6628, 0.25]], "relaxed_in": "r²SCAN", "starting_structure": "a calculated one from the Alexandria database"}, "ground_state": {"method": "r²SCAN", "program": "dft", "energy_above_hull_meV_per_atom": 52, "magnetic_order": "ferromagnetic"}, "notes_on_the_results": {"notes": ["By Löwdin's projections, Ga's p orbital along the axis of Vzz holds 1.03 electrons, and the two across it 0.79 each on average. These counts move charge from anions to cations, so they compare only between sites with like neighbours, and to about 0.03 electron. In our tests such counts followed large changes of a gradient, but not always those of about 10%.", "At Ti and Co, a coarser mesh of k-points may change the gradient by up to a quarter, or by 0.04 × 10²¹ V/m² where it is small."]}, "run_times": {"this_property": ["r²SCAN single point with electric field gradients, 2 runs (12 atoms, spin-polarised): 15 s (700 k-points) and 30 s (1,352 k-points) on 16 vCPUs (AMD EPYC).", "r²SCAN single point (12 atoms, 700 k-points, spin-polarised): 28 s on 16 vCPUs (AMD EPYC).", "Together these used 19 vCPU-minutes."]}}